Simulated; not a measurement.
{"formula": "Nb6AlSn", "space_group": "Pm-3", "property": "magnetic ground state among collinear orders", "method": {"name": "r²SCAN", "program": "dft", "known_error": "On metals with no moment on V to Ni or in an f shell in our tests, it told rightly whether a magnet has a net moment or is an antiferromagnet in 4 of 7, gave moments to 7 of 18 that have no magnetic order, and made weak magnets' moments several times too large. Its competing phases and elements may have used any of our builds. Put on one zero, their energies agreed within 0.13 meV per atom in nine of ten, but about one magnetic run in fifty ended in another state."}, "notes": ["The moments are spins alone, and a site's is that within a sphere whose radius is about 0.4 of its atom's shortest bond.", "The values with spin–orbit coupling rest on a further run, with no atom moved and the spins started along c. All the others leave it out.", "The polarisation is averaged over about 0.1 eV."], "caution": "Some of these results are doubtful; see the notes after them.", "structure": {"cell": {"a": 5.245}, "sites": [["Nb", "6f", 0.2411, 0, 0.5], ["Al", "1a", 0, 0, 0], ["Sn", "1b", 0.5, 0.5, 0.5]], "relaxed_in": "r²SCAN", "starting_structure": "a calculated one from the Materials Project"}, "values": {"magnetic_order": "ferromagnetic", "kind_of_order_is_decided_in_this_method": false, "net_moment_μB_per_formula_unit": 1.32, "magnetisation_T": 0.11, "site_moments_μB": {"Nb": 0.11}, "spin_polarisation_at_fermi_level_percent": 6, "with_spin_orbit": {"net_spin_moment_μB_per_formula_unit": 1.39}, "without_it_on_the_same_k_points": {"net_spin_moment_μB_per_formula_unit": 1.42}, "list_of_orders": [{"order": "parallel spins", "energy_meV_per_magnetic_atom": 0}, {"order": "no moments", "energy_meV_per_magnetic_atom": 1.4}]}, "ground_state": {"method": "r²SCAN", "program": "dft", "energy_above_hull_meV_per_atom": 23}, "notes_on_the_results": {"notes": ["By their coarse meshes of k-points, the list's energies can be several meV off.", "The magnetic order is undecided, since the lowest states are too close to rank with confidence. One of them has no moments, and the values are for another. DFT often gives a metal weak moments that the real one lacks, so this one's may not be real.", "This is the lowest state found from seven collinear starts. The list's distances and energies, per Nb, are from rougher runs with fewer k-points, on the structure relaxed from parallel spins. With the full k-points, and relaxed only where that promised a gain, the best other state lies 0.7 meV per Nb higher."]}}